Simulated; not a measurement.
{"formula": "Li3UN3", "space_group": "Pm-3m", "property": "Bader charges", "method": {"name": "r²SCAN, with Bader's analysis of the density", "program": "our DFT code", "known_error": "In our tests on over 100 crystals, our DFT code's and VASP's mean charges of an element differed by 0.01 e in the median, and by about 0.3 e at most, in perchlorates, where our DFT code's match a calculation with all the electrons."}, "notes": ["A Bader charge is not an oxidation state: in a salt it's usually smaller, and in an alloy it also counts how the atoms share the space.", "Our own script averages the atoms' charges, and gives any maximum of the density on a bond between two like atoms of a non-metal or metalloid to those atoms.", "The values leave out spin–orbit coupling.", "The remaining notes are on the crystal's structure and ground state.", "In our tests against measurement, r²SCAN bound U₂N₃ too strongly, by 0.12 to 0.15 eV per atom, though it had UN's formation energy right.", "The ground state's two gaps alone don't show whether spin–orbit coupling has inverted the bands.", "With spin–orbit coupling a gap in r²SCAN is usually too narrow, unless the bands are inverted, so it needn't be nearer the real one than the gap without."], "caution": "The crystal's structure or ground state is in some doubt; see the notes after the results.", "values": {"mean_charges_e": {"Li": 0.88, "U": 2.51, "N": -1.71}, "mean_basin_volumes_Å3": {"Li": 3.6, "U": 14.8, "N": 19.1}}, "structure": {"cell": {"a": 4.359}, "sites": [["Li", "3c", 0, 0.5, 0.5], ["U", "1a", 0, 0, 0], ["N", "3d", 0.5, 0, 0]], "relaxed_in": "r²SCAN", "starting_structure": "a calculated one from the Open Quantum Materials Database"}, "ground_state": {"method": "r²SCAN", "program": "our DFT code", "energy_above_hull_meV_per_atom": 0, "magnetic_order": "none"}, "notes_on_the_results": {"notes": ["The remaining notes are on the crystal's structure and ground state.", "In r²SCAN, a gap as narrow as this crystal's is often half the real one, or less."]}, "run_times": {"this_property": ["Our DFT code, r²SCAN single point with Bader charges (7 atoms, 500 k-points): 5 s on 4 vCPUs (AMD EPYC)."]}}